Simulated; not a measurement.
{"formula": "MnSe2O5", "space_group": "Pbcn", "property": "electric field gradients and quadrupole couplings", "method": {"name": "r²SCAN+U (U = 1.7 eV on Mn)", "program": "dft", "known_error": "In our tests on 74 crystals, none a known magnet or with a U, 83 quadrupole couplings lay typically 10% from the measured ones, but small ones can be far off, and in four salts with nearly degenerate d orbitals Fe's Mössbauer splittings were mostly 1.6 to 3 times too large."}, "notes": ["The gradients are for atoms at rest. Vzz is the tensor's principal value of largest size. A coupling is the size of eQVzz/h, for the isotope's tabulated quadrupole moment Q (Stone, IAEA, INDC(NDS)-0833, 2021). A site's number counts its element's sites in the structure's order.", "The gradients are those of the magnetic state, whose order, uneven filling of the orbitals or slight distortion can give a site a gradient or an asymmetry that the structure's symmetry forbids. Where it makes a site's atoms differ, the largest is given. An NQR line leaves out the hyperfine field of that order, which would split it.", "The remaining notes are on the crystal's structure and ground state.", "In our tests on oxides of divalent Mn or Ni, the gap in r²SCAN with a U was mostly too narrow, by up to 1.8 eV.", "r²SCAN+U can choose the wrong magnetic order, or give one to a crystal that really has none."], "caution": "Some of these results are doubtful; see the notes after them.", "structure": {"cell": {"a": 6.855, "b": 10.656, "c": 6.306}, "sites": [["Mn", "4c", 0, 0.0584, 0.25], ["Se", "8d", 0.1295, 0.3445, 0.0375], ["O", "4c", 0, 0.4288, 0.25], ["O", "8d", 0.1641, 0.0681, 0.546], ["O", "8d", 0.1952, 0.2128, 0.1604]], "relaxed_in": "r²SCAN+U (U = 1.7 eV on Mn)", "starting_structure": "a measured one from the Crystallography Open Database"}, "values": {"sites": {"Mn": {"Vzz_1e21_V_per_m2": -1.12, "asymmetry": 0.67, "Vzz_axis": "at 57° to its shortest bond (to O)", "isotope": "55Mn", "quadrupole_coupling_size_MHz": 8.9, "highest_NQR_line_MHz": 2.49}, "Se": {"Vzz_1e21_V_per_m2": -36.7, "asymmetry": 0.46}, "O1": {"Vzz_1e21_V_per_m2": 14.8, "asymmetry": 0.81, "isotope": "17O", "quadrupole_coupling_size_MHz": 9.14, "highest_NQR_line_MHz": 2.49}, "O2": {"Vzz_1e21_V_per_m2": 14.0, "asymmetry": 0.35, "isotope": "17O", "quadrupole_coupling_size_MHz": 8.69, "highest_NQR_line_MHz": 2.55}, "O3": {"Vzz_1e21_V_per_m2": 13.8, "asymmetry": 0.09, "isotope": "17O", "quadrupole_coupling_size_MHz": 8.53, "highest_NQR_line_MHz": 2.56}}}, "ground_state": {"method": "r²SCAN+U", "program": "dft", "energy_above_hull_meV_per_atom": 0, "magnetic_order": "antiferromagnetic"}, "notes_on_the_results": {"notes": ["By Löwdin's projections, Mn's d orbitals hold 5.19 electrons, and dxy + dx²−y² − (dxz + dyz)/2 − dz² is 0.00, with z along the axis of Vzz. These counts move charge from anions to cations, so they compare only between sites with like neighbours, and to about 0.03 electron. A positive imbalance makes Vzz more positive, but uneven p orbitals, which aren't counted, often outweigh it.", "Where the asymmetry is near 1, Vzz's sign and axis say little."]}, "run_times": {"this_property": ["r²SCAN+U single point with electric field gradients (32 atoms, 90 k-points, spin-polarised): 48 s on 16 vCPUs (AMD EPYC).", "r²SCAN+U single point (32 atoms, 90 k-points, spin-polarised): 64 s on 16 vCPUs (AMD EPYC).", "Together these used 30 vCPU-minutes."]}}